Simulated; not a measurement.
{"formula": "Sr(OH)2", "space_group": "Pnma", "property": "relaxed structure and ground state", "method": {"name": "LAK", "program": "VASP 6.6.1", "in_general": "The crystal is relaxed with density functional theory in VASP, a plane-wave PAW code, using LAK, a meta-GGA functional, with spin. DFT starts from a learned potential's guess (PET-MAD or PET-OMat) where that lies near the starting structure, and from the starting structure too where the guess goes far. A few collinear magnetic orders are tried wherever a moment survives, and the relaxation keeps the starting symmetry unless such an order lowers it. All this is at 0 K, for perfectly ordered crystals, without zero-point energy, spin–orbit coupling, a Hubbard U or long-range dispersion forces. VASP gives the energies, forces and stresses, and our own optimiser moves the atoms and the cell, with the stress corrected for the finite cutoff."}, "structure": {"cell": {"a": 9.893, "b": 3.946, "c": 6.098}, "sites": [["Sr", "4c", 0.1605, 0.25, 0.1007], ["O", "4c", 0.3725, 0.25, 0.8676], ["O", "4c", 0.3944, 0.25, 0.3467], ["H", "4c", 0.4107, 0.25, 0.1901], ["H", "4c", 0.4698, 0.25, 0.871]], "relaxed_in": "LAK", "starting_structure": "a calculated one from the Materials Project", "before_relaxation": {"space_group": "Pnma", "cell": {"a": 9.838, "b": 3.913, "c": 6.011}, "sites": [["Sr", "4c", 0.1595, 0.25, 0.1024], ["O", "4c", 0.3752, 0.25, 0.8731], ["O", "4c", 0.3937, 0.25, 0.3457], ["H", "4c", 0.4079, 0.25, 0.1849], ["H", "4c", 0.4735, 0.25, 0.8713]]}}, "values": {"volume_Å3_per_atom": 11.9, "density_g_per_cm3": 3.39, "formation_energy_eV_per_atom": -2.002, "band_gap_eV": 4.57, "least_direct_gap_eV": 4.71, "magnetic_order": "none"}, "notes_on_the_results": {"notes": ["Relaxed Sr(OH)₂: space group Pnma, 20 atoms in the primitive cell, 11.90 Å³ per atom, 3.39 g/cm³", "Neighbours: Sr has 7 O at 2.53 to 2.76 Å. O1 has 1 H at 0.96 Å and 3 Sr (1 at 2.53 and 2 at 2.58 Å). O2 has 1 H at 0.97 Å and 4 Sr (2 at 2.57, 1 at 2.65 and 1 at 2.76 Å). H1 has 1 O at 0.97 Å, and faces 1 O at 2.00 Å (O–H···O 160°). H2 has 1 O at 0.96 Å, and faces 2 O at 2.73 Å (O–H···O 119°, beyond van der Waals contact). The shortest Sr–Sr distance is 3.94 Å.", "Formation energy: −2.002 eV per atom, from fcc Sr (space group Fm-3m), O₂ molecules and H₂ molecules.", "Magnetism: no moments survive from a start with parallel spins.", "Band gap (LAK): 4.57 eV, indirect, from the zone-boundary point k = (0, 0, 0.5) to Γ. The least direct gap is 4.71 eV, at Γ. Here k is in the reciprocal axes of the conventional cell."]}, "run_times": {"this_calculation": ["VASP, LAK single point, 2 runs (20 atoms): 2.8 min (24 k-points, spin-polarised, light settings) and 4.5 min (96 k-points) on 4 vCPUs (Intel Xeon).", "The learned potential PET-OMat, finite-difference Hessian to precondition DFT's relaxation (20 atoms): 9 s on 4 vCPUs (Intel Xeon).", "VASP, LAK relaxation (20 atoms, 24 k-points, 5 steps): 6.9 min on 4 vCPUs (Intel Xeon).", "VASP, LAK single point with band energies (20 atoms, 40 k-points, bands at 100 k-points): 14 min on 4 vCPUs (Intel Xeon).", "Together these used 1.9 vCPU-hours."]}}